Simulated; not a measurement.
{"formula": "CsKCoBr4", "space_group": "P2_1/m", "property": "altermagnetism and spin splitting", "method": {"name": "r²SCAN+U+rVV10 (U = 2.3 eV on Co)", "program": "dft", "known_error": "Its classing of a given order agreed with a second analysis for all 137 antiferromagnets in our tests, so it is as sure as the calculated order and structure."}, "notes": ["These values belong to the calculated collinear order, which may well not be the real one, and another order would have others.", "In the calculated order, spins are opposed in half of the Co–Co pairs at 6.09 Å and in 3/4 at 6.68 Å. The real crystal's pattern can be another.", "The remaining notes are on the crystal's structure and ground state.", "In our tests on five chlorides and bromides, the gap in r²SCAN with a U was up to 1.5 eV too narrow.", "r²SCAN+U+rVV10 can choose the wrong magnetic order, or give one to a crystal that really has none."], "structure": {"cell": {"a": 6.683, "b": 7.49, "c": 10.308, "beta": 112.81}, "sites": [["Cs", "2e", 0.1805, 0.25, 0.4088], ["K", "2e", 0.3037, 0.25, 0.9668], ["Co", "2e", 0.6746, 0.25, 0.7904], ["Br", "2e", 0.8719, 0.25, 0.0427], ["Br", "2e", 0.8909, 0.25, 0.6518], ["Br", "4f", 0.4463, -0.01, 0.7376]], "relaxed_in": "r²SCAN+U+rVV10 (U = 2.3 eV on Co)", "starting_structure": "a calculated one from the Alexandria database"}, "values": {"is_altermagnet": false, "largest_spin_moment_within_a_sphere_μB": 2.58}, "ground_state": {"method": "r²SCAN+U+rVV10", "program": "dft", "energy_above_hull_meV_per_atom": 1, "magnetic_order": "antiferromagnetic"}, "notes_on_the_results": {"notes": ["It isn't an altermagnet, since a translation takes one spin's atoms to the other's, which makes the two spins' bands the same at every k-point. None of the orders that were searched is one."]}}